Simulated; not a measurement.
{"formula": "BiMgO3", "space_group": "Pnma", "property": "electric field gradients and quadrupole couplings", "method": {"name": "r²SCAN", "program": "dft", "known_error": "In our tests on 74 crystals, 83 quadrupole couplings of various elements lay typically 10% from the measured ones, and within 25% four times in five, though small ones can be far off."}, "notes": ["The gradients are for atoms at rest. Vzz is the tensor's principal value of largest size. A coupling is the size of eQVzz/h, for the isotope's tabulated quadrupole moment Q (Stone, IAEA, INDC(NDS)-0833, 2021, and for Bi arXiv:2503.19488). A site's number counts its element's sites in the structure's order. The gradients are calculated with harder PAW data than usual, which can change the gradients at elements other than Bi by about a tenth.", "Spin–orbit coupling is left out, which can move the gradients at and beside Bi. In our tests it moved some heavy elements' by next to nothing, and Bi's in Bi₂Se₃ by over half."], "caution": "Some of these results are doubtful; see the notes after them.", "structure": {"cell": {"a": 5.641, "b": 7.894, "c": 5.34}, "sites": [["Bi", "4c", 0.0555, 0.25, 0.4777], ["Mg", "4a", 0, 0, 0], ["O", "4c", 0.4328, 0.25, 0.6412], ["O", "8d", 0.1881, 0.5689, 0.6846]], "relaxed_in": "r²SCAN", "starting_structure": "a calculated one from the Open Quantum Materials Database"}, "values": {"sites": {"Bi": {"Vzz_1e21_V_per_m2": -23.8, "asymmetry": 0.34, "Vzz_axis": "towards a neighbouring O", "isotope": "209Bi", "quadrupole_coupling_size_MHz": 243, "highest_NQR_line_MHz": 40.1}, "Mg": {"Vzz_1e21_V_per_m2": 0.92, "asymmetry": 0.78, "isotope": "25Mg", "quadrupole_coupling_size_MHz": 4.41, "highest_NQR_line_MHz": 1.21}, "O1": {"Vzz_1e21_V_per_m2": 12.4, "asymmetry": 0.01, "isotope": "17O", "quadrupole_coupling_size_MHz": 7.67, "highest_NQR_line_MHz": 2.3}, "O2": {"Vzz_1e21_V_per_m2": 7.27, "asymmetry": 0.51, "isotope": "17O", "quadrupole_coupling_size_MHz": 4.5, "highest_NQR_line_MHz": 1.29}}}, "ground_state": {"method": "r²SCAN", "program": "dft", "energy_above_hull_meV_per_atom": 86, "magnetic_order": "none"}, "notes_on_the_results": {"notes": ["By Löwdin's projections, Bi's p orbital along the axis of Vzz holds 0.58 electrons, and the two across it 0.56 each on average. These counts move charge from anions to cations, so they compare only between sites with like neighbours, and to about 0.03 electron. In our tests an imbalance of under 0.2 electron followed the gradient poorly.", "At Mg, O1 and O2, a coarser mesh of k-points may change the gradient by up to a quarter, or by 0.04 × 10²¹ V/m² where it is small.", "The remaining notes are on the crystal's structure and ground state.", "By the formula's charges, its Bi has a partly filled s shell, so in the real crystal those ions may split into two valences and open a gap. In our tests BaBiO₃, SrBiO₃ and BiO₂ were metals with one Bi site, but had gaps in lower forms with two."]}, "run_times": {"this_property": ["r²SCAN single point with electric field gradients, 2 runs (20 atoms, 800 eV cutoff): 30 s (392 k-points) and 48 s (768 k-points) on 16 vCPUs (AMD EPYC).", "r²SCAN single point (20 atoms, 392 k-points): 18 s on 16 vCPUs (AMD EPYC).", "Together these used 26 vCPU-minutes."]}}